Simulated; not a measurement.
{"formula": "ZnV2O6", "space_group": "C2/m", "property": "point defect", "of": {"defect": "F on O's site", "site": ["O", "4i", 0.3458, 0, 0.8888]}, "method": {"name": "r²SCAN supercell at one k-point, searched from several starting structures in PBEsol, corrected for its size, and set against HSE06's band edges", "program": "VASP 6.6.1, with our DFT code for the band edges and the permittivity, and pydefect 0.10.1 for the correction", "known_error": "Twenty donors' levels were 0.15 eV from measured ones on average, but the seven deeper than 0.1 eV were 0.4 off and the worst 1.4; formation energies were 0.5 eV off for Schottky and Frenkel pairs, nearly all in halides, and a like calculation of neutral oxygen vacancies was 0.8 eV off."}, "notes": ["Charges from +1 to −1 were calculated, in a supercell of 72 atoms whose images lie 9.6 Å apart. There, at one mean-value k-point, away from Γ, VASP relaxed nine defect structures with PBEsol, and then, with r²SCAN, the best at each charge that the defect held. A relaxation stops, often at its first step in the second functional, once it is predicted to gain under 4 meV more in the first or 8 meV in the second, and that gain is counted. One that runs out of steps may have up to 50 meV left. The size correction (after Kumagai and Oba) uses a static permittivity of 10 to 27 by axis. Of three sites it is on the one that is lowest at a charge of +1, by 0.02 and 0.31 eV in PBEsol. Its other charges were started only there, and on another site its levels may differ.", "Only the nearest neighbours are listed, so longer bonds may be left out. In such a compound of V, HSE06's gap may be too wide as well as too narrow, and the levels' depths err with it. The edges' error also passes into the formation energies of charged states, and of those with a shallow or localised carrier.", "The remaining notes are on the crystal's structure and ground state.", "A measured crystal that otherwise matches it is reported with a distortion to a lower symmetry, which the calculated one lacks.", "In our tests on thirteen oxides of pentavalent V, the gap in r²SCAN was from 13% narrower than the measured one to 30% wider, and more often wider."], "caution": "Some of these results are doubtful; see the notes after them.", "structure": {"cell": {"a": 9.265, "b": 3.477, "c": 6.633, "beta": 110.34}, "sites": [["Zn", "2a", 0, 0, 0], ["V", "4i", 0.1958, 0, 0.6607], ["O", "4i", 0.0379, 0, 0.7276], ["O", "4i", 0.3059, 0, 0.4325], ["O", "4i", 0.3458, 0, 0.8888]], "relaxed_in": "r²SCAN", "starting_structure": "a measured one from the Crystallography Open Database"}, "values": {"host_band_gap_eV": 3.82, "stable_charges": [1, 0], "transition_levels": [{"charges": "+1/0", "above_valence_band_eV": 2.37, "below_conduction_band_eV": 1.44}], "formation_energy_with_fermi_level_at_valence_band_top_eV": {"+1": -2.09, "0": 0.29}, "formation_energy_with_fermi_level_in_mid_gap_eV": -0.18, "growth_for_these_energies": {"favours_the_defect": "most", "chemical_potentials_from_elements_at_0_K_eV": {"F": -2.74, "O": -1.38}, "in_equilibrium_with": ["solid Zn₂V₂O₇ from the Materials Project", "solid V₆O₁₃ from the Materials Project", "solid VOF₂ from our own calculations"]}, "unpaired_electrons": {"+1": 0, "0": 1}, "capture_of_a_carrier": {"charge_before": 0, "captures": "hole", "zero_phonon_line_eV": 2.37, "relaxation_energy_eV": 0.45, "mean_phonon_energy_meV": 95, "huang_rhys_factor": 4.7, "classical_barrier_to_nonradiative_capture_eV": 2.07, "emission_peak_if_radiative_eV": 1.92, "emission_width_at_300_K_eV": 0.5}}, "ground_state": {"method": "r²SCAN", "program": "our DFT code", "energy_above_hull_meV_per_atom": 4, "magnetic_order": "none"}, "notes_on_the_results": {"notes": ["Aligned by the mean electrostatic potential, HSE06's valence-band top lies 0.71 eV below r²SCAN's, and its conduction-band bottom 0.53 eV above r²SCAN's, whose gap is 2.58 eV with the supercell's settings. Unless it is said below, a deep level stays put while those edges move, so its depth changes by that edge's shift.", "At a charge of +1, it has 1 V at 1.91 Å and 1 Zn at 2.32 Å, where O had 1 V at 1.66 Å and 1 Zn at 2.21 Å. At a charge of 0, with one unpaired electron and 73% of the atoms' spin on two V, it has 1 V at 2.04 Å and 2 Zn at 2.15 to 2.25 Å, where O had 1 V at 1.66 Å and 2 Zn at 2.21 Å.", "These energies put the crystal 4 meV per atom above its competing phases of other formulas, which is within the functional's error, so it is taken as level with them, which narrows the chemical potentials' range or fixes them.", "At a charge of 0 the defect can capture a hole from the valence-band top, which frees 2.37 eV. The atoms then move, by 1.9 amu^½ Å in mass-weighted distance, and give 0.45 eV to phonons, so the emission peaks at 1.92 eV. Of that relaxation, 0.22 eV is the correction for the cell's size, mostly for the ions' polarisation beyond it. The motion and its forces are only those within the cell. By the forces that set off that motion, the phonons' mean energy is 95 meV, and so the Huang–Rhys factor is 4.7. That makes the band 0.49 eV wide at half its height in the cold, and 0.50 eV at 300 K. The two states' parabolas cross 2.1 eV up, which is the classical barrier to capture without light. Any error in HSE06's gap passes into these energies. Stiff modes rule the phonons' mean energy, so the Huang–Rhys factor is a lower bound. In our tests in GaN, this method's emission peaks were 0.15 to 0.9 eV too low.", "At a charge of −1 the extra electrons spread widely from each of the search's usual starting structures that settled in PBEsol, whose conduction band lies too low. So three distorted starting structures were relaxed again at a k-point where that band lies 0.10 eV higher. None gave a settled structure with those electrons localised in the gap. A DX centre isn't ruled out.", "F₂ and O₂ are taken as no richer than at 1000 K and 1 bar, and all else is at 0 K. With the Fermi level less than 2.09 eV above the valence-band top its energy is below zero, so it would form until it had pushed the Fermi level back.", "The remaining notes are on the crystal's structure and ground state.", "The crystal's relaxation began in space group C2 with 9 atoms in the primitive cell, and ended within 0.03 Å of the higher symmetry of space group C2/m."]}, "run_times": {"this_property": ["Our DFT code, r²SCAN single point (9 atoms, 108 k-points): 6 s on 4 vCPUs (AMD EPYC).", "Our DFT code, HSE06 single point with band energies (9 atoms, 108 k-points, bands at 5 k-points): 45 s on 16 vCPUs (AMD EPYC).", "Our DFT code, r²SCAN single point with band energies (9 atoms, 240 k-points, bands at 4 k-points): 20 s on 4 vCPUs (Intel Xeon).", "Our DFT code, r²SCAN DFPT Γ-point phonons, permittivity and Born charges with their ground state (9 atoms, 144 k-points, further k-points of its own for the field's response): 17 s on 16 vCPUs (AMD EPYC).", "pydefect, finite-size charge corrections, 13 runs: 2 to 4 s each on 4 vCPUs, summing to 33 s.", "Its runs, timed or not, include those on the perfect crystal, and any on an element, but not those behind its hull of competing phases."]}}